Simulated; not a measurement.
{"formula": "CdF2", "space_group": "Fm-3m", "property": "the elastic constants, and the bulk, shear and Young's moduli", "method": {"name": "small strains, starting from the crystal as relaxed in revPBE", "program": "our DFT code", "run_in": "revPBE", "as_run": ["Our DFT code strained the relaxed crystal, in revPBE."], "in_general": "The cell is strained slightly along each independent direction, its atoms are relaxed, and the elastic constants are read from the stresses, in the ground state's own method and magnetic order. The moduli are Hill's means for a dense polycrystal at 0 K. They say how a perfect crystal gives at first, and nothing of when it yields or breaks. Our DFT code, VASP or ABINIT gives the forces and stresses, and our own scripts fit the constants to them. Outside our DFT code they also relax the atoms, and they correct VASP's stress for its cutoff."}, "notes": ["Our DFT code strained the relaxed crystal, in revPBE."], "caution": "Some of these results are doubtful; see the notes after them.", "structure": {"cell": {"a": 5.549}, "sites": [["Cd", "4a", 0, 0, 0], ["F", "8c", 0.25, 0.25, 0.25]], "relaxed_in": "revPBE", "starting_structure": "a measured one from the Crystallography Open Database"}, "values": {"bulk_modulus_in_GPa": 82, "shear_modulus_in_GPa": 22, "Young's_modulus_in_GPa": 61}, "notes_on_the_results": {"notes": ["Elastic constants in GPa (atoms relaxed under strains of about 1%): C₁₁ = 150, C₁₂ = 48.1, C₄₄ = 11.8.", "A polycrystal, by Hill's mean: bulk modulus 82.2 GPa, shear modulus 22.3 GPa, Young's modulus 61.3 GPa, Poisson's ratio 0.38. The crystal is so anisotropic that the mean is only a rough guide, since Reuss's and Voigt's bounds put the shear modulus between 17.0 and 27.5 GPa."]}, "run_times": {"this_calculation": ["Our DFT code, revPBE relaxation in a fixed cell for the elastic constants, 2 runs (3 atoms, 432 k-points): 2 s (2 steps) and 3 s (3 steps) on 4 vCPUs (Intel Xeon)."]}}